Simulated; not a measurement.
{"formula": "MgIn2SnO6", "space_group": "R3", "property": "electronic permittivity and Born charges", "method": {"name": "HSE06 perturbation theory, with the ions held, on the structure from r²SCAN", "program": "dft", "known_error": "In our tests of HSE06 on 19 crystals without moments, the electronic permittivity was typically 2% from the measured one, and at worst 35% too low."}, "notes": ["The indices and the reflectance, at normal incidence, hold well below the gap and above the vibrations, and the polarisability is by Clausius and Mossotti's relation. A single permittivity is a mean over directions, and the single index and the reflectance follow from the mean electronic permittivity. The principal indices are listed lowest first, and the birefringence is their spread.", "Tensors have x along a and y in the plane of a and b, and a Born tensor is that of the atom at its site's listed position, with a row for each direction of the field. An element's sites are numbered in the structure's order.", "The structure's stability wasn't tested in HSE06.", "The values leave out spin–orbit coupling.", "The remaining notes are on the crystal's structure and ground state.", "The gap in r²SCAN is typically 20 to 30% too narrow, by our tests."], "values": {"electronic_permittivity": 3.83, "refractive_index": 1.96, "principal_refractive_indices": [1.924, 1.972, 1.972], "birefringence": 0.048, "reflectance_below_the_gap": 0.105, "electronic_polarisability_Å3_per_formula_unit": 13.8, "electronic_permittivity_tensor": [[3.89, 0, 0], [0, 3.89, 0], [0, 0, 3.7]], "born_charges_e": [{"site": "Mg", "mean": 2.23, "tensor": [[2.23, 0.04, 0], [-0.04, 2.23, 0], [0, 0, 2.25]]}, {"site": "In1", "mean": 3.3, "tensor": [[3.49, -0.24, 0], [0.24, 3.49, 0], [0, 0, 2.93]]}, {"site": "In2", "mean": 3.42, "tensor": [[3.3, 0.03, 0], [-0.03, 3.3, 0], [0, 0, 3.64]]}, {"site": "Sn", "mean": 3.93, "tensor": [[4.01, 0.34, 0], [-0.34, 4.01, 0], [0, 0, 3.76]]}, {"site": "O1", "mean": -2.12, "tensor": [[-1.87, 0.08, -0.22], [0.16, -2.35, -0.12], [-0.29, -0.19, -2.14]]}, {"site": "O2", "mean": -2.18, "tensor": [[-2.33, -0.04, 0.35], [-0.01, -2.14, -0.27], [0.44, -0.36, -2.06]]}]}, "structure": {"cell": {"a": 5.382, "c": 14.298}, "sites": [["Mg", "3a", 0, 0, 0], ["In", "3a", 0, 0, 0.2148], ["In", "3a", 0, 0, 0.7151], ["Sn", "3a", 0, 0, 0.5041], ["O", "9b", 0.0169, 0.7134, 0.6021], ["O", "9b", 0.0214, 0.3772, 0.7702]], "relaxed_in": "r²SCAN", "starting_structure": "a calculated one from the Alexandria database"}, "ground_state": {"method": "r²SCAN", "program": "dft", "energy_above_hull_meV_per_atom": 19, "magnetic_order": "none"}, "run_times": {"this_property": ["HSE06 single point (10 atoms, 50 k-points): 12 s on 16 vCPUs (AMD EPYC).", "HSE06 DFPT permittivity and Born charges with their ground state (10 atoms, 50 k-points, further k-points of its own for the field's response): 46 s on 16 vCPUs (AMD EPYC).", "Together these used 15 vCPU-minutes."]}}